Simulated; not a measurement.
{"material": "amorphous Hf₀.₆Sc₀.₄O₁.₁N₀.₄₇ on GaN", "family": "amorphous insulators on GaN and silicon carbide", "design": {"channel": "GaN", "host": "Hf", "guest": "Sc", "share": 0.4, "nitrogen": 0.3}, "what": "one cell of amorphous Hf₀.₆Sc₀.₄O₁.₁N₀.₄₇", "formula": "Hf24Sc16N18O45", "method": "Quenched from the melt with the learned potential PET-MAD, which also gave the vibrations, and relaxed with its cell in r²SCAN (our DFT code). The gap with vibrations is from one snapshot, so its difference from the gap at rest is noisy. A gap is at Γ. It passes over one filled level for every 20 anions, and up to as many empty ones that are spread over fewer than ten atoms. The optical permittivity is from r²SCAN in VASP.", "check_against_measurements": {"summary": "Barriers for holes were compared with 18 photoemission values from three groups, mostly of simple oxides on GaN. A change of insulator within one group's values was 0.63 eV off, against 1.03 eV for predicting no change, but among the metal oxides alone it was hardly better than predicting no change. Barriers for electrons failed the same check (1.6 eV off, no better than no change), and oxynitrides, the interface's own dipole and the other properties are unchecked.", "properties": {"barrier for holes": {"bar": "missed, with an error in a change of 0.63 eV, where 0.5 was allowed and predicting no change gives 1.03", "least_change_taken_as_resolved": "0.65 eV"}}, "failed": {"barrier for electrons": "an error in a change of 1.63 eV, against a bar of 0.50 and 1.60 for predicting no change"}}, "known_limit": "Against 12 measured cases on GaN and SiC, ten of this method's conduction edges were within about 0.8 eV, as often high as low. MgO's was about 3 eV too low, and that of an oxide of Al and Ti 1.5 eV too high. So a change in the barrier for electrons between insulators was no better than predicting none.", "caveats": ["By our own rule, a cell is partly crystallised if its cations' strongest Bragg peak is over half a perfect crystal's. Glassy ones have 0.15 to 0.4 of it, and some lie between.", "The hybrid's gaps of these glasses can miss those of real films by about 2 eV either way. Silica's is 9.9 eV against a measured 8.9 (Afanas'ev and Stesmans, 2000), and MgO's barriers on GaN are 2.3 eV for holes and 0.1 for electrons, against a measured 1.2 and 2.8 (Supardan and colleagues, 2019)."], "quench_ps": 14.1, "partly_crystallised": false, "density_g_cm3": 7.477, "optical_permittivity_zz": 4.961, "gap_ev": {"r2scan": 3.327, "hse06": 4.196, "dielectric_dependent_pbe0": 4.552, "dielectric_dependent_pbe0_with_vibrations": 4.455}, "cations": {"Hf": {"anions_around": 6.042, "median_bond_angstrom": 2.126}, "Sc": {"anions_around": 5.938, "median_bond_angstrom": 2.126}}, "largest_force_left_ev_angstrom": 0.041, "structure_from_learned_potential": {"lattice_angstrom": [[10.983, 0.0, 0.0], [0.0, 10.983, 0.0], [0.0, 0.0, 10.983]], "sites_fractional": [["Hf", 0.936, 0.6722, 0.5733], ["Hf", 0.4126, 0.9567, 0.046], ["N", 0.3006, 0.6466, 0.444], ["Sc", 0.8859, 0.149, 0.8609], ["O", 0.668, 0.8342, 0.7023], ["O", 0.5129, 0.5709, 0.8804], ["O", 0.2338, 0.1426, 0.2742], ["Hf", 0.8429, 0.9066, 0.0943], ["O", 0.1279, 0.6838, 0.2085], ["N", 0.8947, 0.0591, 0.4846], ["Hf", 0.7409, 0.9547, 0.5576], ["O", 0.7613, 0.526, 0.9174], ["Sc", 0.8742, 0.462, 0.7806], ["O", 0.6644, 0.0672, 0.4217], ["Sc", 0.4172, 0.2044, 0.8957], ["Hf", 0.9331, 0.472, 0.35], ["Sc", 0.6248, 0.4386, 0.232], ["Sc", 0.5484, 0.2064, 0.4246], ["O", 0.6658, 0.7659, 0.9345], ["N", 0.5706, 0.5764, 0.3752], ["Hf", 0.8405, 0.1446, 0.313], ["O", 0.3974, 0.8499, 0.6125], ["Sc", 0.0473, 0.9429, 0.5673], ["O", 0.6117, 0.5507, 0.0917], ["N", 0.6509, 0.8257, 0.4406], ["Sc", 0.1381, 0.2719, 0.3525], ["O", 0.944, 0.3059, 0.4226], ["O", 0.9989, 0.0714, 0.7193], ["N", 0.5467, 0.0648, 0.9494], ["N", 0.5146, 0.3098, 0.0648], ["O", 0.9218, 0.7398, 0.9947], ["Hf", 0.4807, 0.7374, 0.4886], ["O", 0.7452, 0.2588, 0.9563], ["Hf", 0.9286, 0.8297, 0.8266], ["O", 0.0391, 0.5295, 0.7005], ["Hf", 0.6483, 0.9412, 0.8496], ["Sc", 0.1499, 0.059, 0.8223], ["Sc", 0.6765, 0.2622, 0.7019], ["O", 0.1937, 0.6301, 0.9832], ["O", 0.1414, 0.1826, 0.5312], ["N", 0.0459, 0.1558, 0.9644], ["Sc", 0.2805, 0.8115, 0.7598], ["Hf", 0.1407, 0.7325, 0.3819], ["N", 0.0514, 0.5702, 0.4475], ["O", 0.7556, 0.7733, 0.1899], ["O", 0.3798, 0.5772, 0.1809], ["Hf", 0.6604, 0.6567, 0.7786], ["O", 0.1051, 0.7466, 0.5857], ["O", 0.6874, 0.0691, 0.7006], ["O", 0.163, 0.914, 0.4207], ["O", 0.9905, 0.4395, 0.9251], ["O", 0.2408, 0.9113, 0.0966], ["Hf", 0.1914, 0.5471, 0.5799], ["O", 0.0417, 0.4299, 0.208], ["Hf", 0.744, 0.6931, 0.3535], ["Hf", 0.963, 0.2016, 0.582], ["O", 0.2723, 0.6264, 0.7406], ["O", 0.2509, 0.4088, 0.7285], ["O", 0.8513, 0.6629, 0.7453], ["Hf", 0.6182, 0.4855, 0.5366], ["O", 0.2225, 0.3947, 0.4778], ["N", 0.5084, 0.8368, 0.1437], ["Hf", 0.318, 0.9794, 0.5056], ["N", 0.8671, 0.282, 0.7208], ["O", 0.8018, 0.5393, 0.235], ["O", 0.2681, 0.378, 0.254], ["N", 0.7495, 0.0359, 0.1885], ["O", 0.6991, 0.4687, 0.7102], ["Hf", 0.1092, 0.7952, 0.0522], ["Sc", 0.3019, 0.2701, 0.6105], ["Hf", 0.3772, 0.2336, 0.1822], ["Sc", 0.2131, 0.5272, 0.144], ["O", 0.8978, 0.858, 0.6369], ["N", 0.5415, 0.6315, 0.6339], ["O", 0.669, 0.3009, 0.5248], ["O", 0.2905, 0.1654, 0.7725], ["N", 0.4411, 0.4155, 0.5497], ["N", 0.4997, 0.0985, 0.2181], ["O", 0.9093, 0.762, 0.4116], ["O", 0.9978, 0.1911, 0.2159], ["N", 0.1054, 0.862, 0.8643], ["Hf", 0.6088, 0.4117, 0.9384], ["Hf", 0.1561, 0.5041, 0.8575], ["Hf", 0.6399, 0.1631, 0.0883], ["Sc", 0.1288, 0.0622, 0.1376], ["N", 0.5176, 0.3275, 0.7987], ["O", 0.4043, 0.1405, 0.518], ["O", 0.728, 0.2786, 0.2504], ["O", 0.4892, 0.3378, 0.3109], ["N", 0.8246, 0.9672, 0.9077], ["O", 0.8053, 0.5545, 0.4843], ["Hf", 0.0374, 0.3172, 0.0521], ["Hf", 0.3788, 0.4808, 0.3762], ["N", 0.0088, 0.922, 0.1513], ["O", 0.3087, 0.1342, 0.038], ["Hf", 0.5818, 0.9396, 0.2808], ["Sc", 0.7771, 0.6333, 0.0616], ["Sc", 0.4772, 0.6748, 0.0557], ["Sc", 0.429, 0.4941, 0.7291], ["O", 0.3985, 0.8457, 0.8983], ["O", 0.2008, 0.3875, 0.0058], ["O", 0.4269, 0.8978, 0.3853], ["O", 0.2079, 0.9642, 0.661]]}, "structure_after_r2scan": {"lattice_angstrom": [[11.057, -0.198, 0.009], [-0.198, 11.058, 0.121], [0.009, 0.121, 10.858]], "sites_fractional": [["Hf", 0.9406, 0.6752, 0.5726], ["Hf", 0.4079, 0.954, 0.0476], ["N", 0.3061, 0.6489, 0.442], ["Sc", 0.8886, 0.1503, 0.8614], ["O", 0.677, 0.8314, 0.7046], ["O", 0.5145, 0.5683, 0.8799], ["O", 0.2311, 0.1458, 0.2747], ["Hf", 0.8409, 0.9078, 0.0969], ["O", 0.1312, 0.683, 0.21], ["N", 0.8989, 0.0609, 0.484], ["Hf", 0.7456, 0.9515, 0.5573], ["O", 0.7657, 0.5264, 0.9213], ["Sc", 0.8737, 0.4608, 0.7804], ["O", 0.6727, 0.066, 0.4221], ["Sc", 0.4189, 0.2008, 0.8937], ["Hf", 0.9353, 0.4752, 0.3508], ["Sc", 0.6278, 0.4353, 0.2333], ["Sc", 0.5529, 0.1962, 0.4139], ["O", 0.66, 0.7614, 0.9378], ["N", 0.5742, 0.5707, 0.3734], ["Hf", 0.8391, 0.1449, 0.3133], ["O", 0.3979, 0.8486, 0.6202], ["Sc", 0.0523, 0.9513, 0.5603], ["O", 0.6112, 0.5483, 0.0924], ["N", 0.6514, 0.8239, 0.4409], ["Sc", 0.1374, 0.2753, 0.3481], ["O", 0.9426, 0.3082, 0.4222], ["O", 0.9997, 0.074, 0.7221], ["N", 0.5449, 0.062, 0.9467], ["N", 0.5169, 0.3061, 0.0627], ["O", 0.9172, 0.7451, 0.9964], ["Hf", 0.4798, 0.7401, 0.4978], ["O", 0.7396, 0.2594, 0.9459], ["Hf", 0.9259, 0.8352, 0.8254], ["O", 0.0369, 0.529, 0.698], ["Hf", 0.6465, 0.9392, 0.8499], ["Sc", 0.1496, 0.0604, 0.8246], ["Sc", 0.675, 0.2555, 0.7058], ["O", 0.1762, 0.6307, 0.9791], ["O", 0.1408, 0.1849, 0.5305], ["N", 0.0467, 0.1539, 0.9676], ["Sc", 0.2703, 0.8086, 0.7628], ["Hf", 0.1539, 0.737, 0.3825], ["N", 0.0546, 0.5769, 0.445], ["O", 0.7494, 0.7728, 0.1906], ["O", 0.3795, 0.5841, 0.1749], ["Hf", 0.6652, 0.6543, 0.7796], ["O", 0.1106, 0.7514, 0.5831], ["O", 0.6846, 0.0642, 0.6984], ["O", 0.172, 0.9199, 0.4181], ["O", 0.987, 0.4265, 0.9242], ["O", 0.2344, 0.9126, 0.0982], ["Hf", 0.1923, 0.5427, 0.5763], ["O", 0.0456, 0.4275, 0.212], ["Hf", 0.7432, 0.6916, 0.3574], ["Hf", 0.9652, 0.2036, 0.5823], ["O", 0.2706, 0.6246, 0.7398], ["O", 0.243, 0.4066, 0.7262], ["O", 0.8561, 0.665, 0.7469], ["Hf", 0.6139, 0.4821, 0.5402], ["O", 0.2186, 0.3973, 0.471], ["N", 0.507, 0.8397, 0.1443], ["Hf", 0.3242, 0.9802, 0.5097], ["N", 0.8659, 0.2808, 0.7168], ["O", 0.8051, 0.5408, 0.2352], ["O", 0.2728, 0.3788, 0.2475], ["N", 0.7494, 0.0375, 0.1853], ["O", 0.7005, 0.4672, 0.7151], ["Hf", 0.1026, 0.7939, 0.055], ["Sc", 0.3027, 0.2721, 0.6079], ["Hf", 0.3794, 0.2323, 0.183], ["Sc", 0.2129, 0.5308, 0.1409], ["O", 0.9045, 0.861, 0.6339], ["N", 0.5464, 0.6292, 0.6359], ["O", 0.6529, 0.2997, 0.5289], ["O", 0.2913, 0.1659, 0.7701], ["N", 0.4302, 0.4261, 0.5522], ["N", 0.5012, 0.0984, 0.2228], ["O", 0.9047, 0.765, 0.4133], ["O", 0.9988, 0.1901, 0.2172], ["N", 0.1024, 0.8647, 0.8638], ["Hf", 0.6091, 0.4121, 0.9343], ["Hf", 0.1511, 0.502, 0.8549], ["Hf", 0.6397, 0.1622, 0.0854], ["Sc", 0.1278, 0.0596, 0.1411], ["N", 0.5138, 0.3292, 0.7945], ["O", 0.4061, 0.144, 0.5158], ["O", 0.7261, 0.276, 0.2517], ["O", 0.4875, 0.3372, 0.3141], ["N", 0.8215, 0.9679, 0.9078], ["O", 0.8082, 0.5528, 0.4884], ["Hf", 0.0418, 0.3137, 0.0549], ["Hf", 0.3812, 0.4838, 0.3707], ["N", 0.006, 0.9179, 0.1552], ["O", 0.3095, 0.1325, 0.0386], ["Hf", 0.5842, 0.9369, 0.2809], ["Sc", 0.7757, 0.6329, 0.0647], ["Sc", 0.4861, 0.6796, 0.0492], ["Sc", 0.4228, 0.4956, 0.7314], ["O", 0.3921, 0.8369, 0.9062], ["O", 0.2012, 0.3908, 0.0034], ["O", 0.4316, 0.9002, 0.3911], ["O", 0.21, 0.9665, 0.6611]]}, "run_times": ["r²SCAN and HSE06 on the channel's crystal in our DFT code (4 atoms): 11 s on 16 vCPUs (Intel Xeon).", "melt, quench and vibrations of the glass with PET-MAD, 6 runs (103 atoms): 3,506 to 3,638 s each on 4 vCPUs (AMD EPYC).", "r²SCAN relaxation of the glass in our DFT code, 6 runs (103 atoms): 106 to 465 s each on 16 vCPUs (AMD EPYC, Intel Xeon).", "levels of the glass in our DFT code, once with HSE06 and twice with dielectric-dependent PBE0, 6 runs (103 atoms): 338 to 1,127 s each on 16 vCPUs (AMD EPYC, Intel Xeon).", "melt and quench of the insulator on the channel with PET-MAD, 10 runs (291 atoms): 876 to 4,331 s each on 16 vCPUs (AMD EPYC, Intel Xeon).", "r²SCAN relaxation of the stack in our DFT code, 10 runs (381 atoms): 431 to 1,024 s each on 16 vCPUs (AMD EPYC, Intel Xeon)."]}